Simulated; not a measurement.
{"formula": "La2MgP2", "space_group": "P4/mbm", "property": "plasma frequency and Fermi velocity", "method": {"name": "r²SCAN", "program": "The DFT code and BoltzTraP2 26.3.1", "known_error": "In our tests on 28 metals, its plasma frequencies missed the measured ones by 13% in the median and were mostly too high, most of all in the magnets Fe and FeSn, at 1.7 and 2.6 times the measured."}, "notes": ["BoltzTraP2 interpolated the bands from 1440 irreducible k-points. The sums over the Fermi surface are at 300 K, without spin–orbit coupling. The plasma frequency is Drude's, unscreened. All electrons are taken to have one mean free path λ, which isn't calculated. Correlations that make electrons heavier are left out."], "structure": {"cell": {"a": 7.778, "c": 4.039}, "sites": [["La", "4g", 0.1511, 0.6511, 0], ["Mg", "2b", 0, 0, 0.5], ["P", "4h", 0.3395, 0.8395, 0.5]], "relaxed_in": "r²SCAN", "starting_structure": "a calculated one from the Alexandria database"}, "values": {"plasma_frequency_eV": 1.64, "rms_fermi_velocity_1e5_m_per_s": 4.73, "resistivity_times_mean_free_path_1e-16_ohm_m2": 89.4, "lowest_plasma_frequency_eV": 1.62, "highest_plasma_frequency_eV": 1.68, "resistivity_times_mean_free_path_along_best_axis_1e-16_ohm_m2": 83.2, "resistivity_times_mean_free_path_along_worst_axis_1e-16_ohm_m2": 93.0}, "ground_state": {"method": "r²SCAN", "program": "dft", "energy_above_hull_meV_per_atom": 123, "magnetic_order": "none"}, "notes_on_the_results": {"notes": ["The plasma frequency is 1.62 eV in the ab plane and 1.68 along c, with a root mean square of 1.64. On their own k-mesh, these sums have 0.11 states per eV and atom at the Fermi level.", "The resistivity times λ is 93.0 × 10⁻¹⁶ Ω m² in the ab plane and 83.2 along c, with a harmonic mean of 89.4."]}, "run_times": {"this_property": ["r²SCAN single point with band energies (10 atoms, 180 k-points, bands at 42 k-points): 23 s on 4 vCPUs (Intel Xeon).", "r²SCAN single point with band energies, 8 runs (10 atoms, 180 k-points): from 11 s (bands at 96 k-points) to 45 s (bands at 1,440 k-points) on 16 vCPUs, summing to 3.4 min.", "BoltzTraP2, band interpolation and Boltzmann transport, 5 runs (10 atoms, 4 bands): from 2 s (42 irreducible k-points) to 12 s (1,440 irreducible k-points) on 4 vCPUs (AMD EPYC), summing to 24 s.", "Together these used 58 vCPU-minutes."]}}